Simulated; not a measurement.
{"formula": "Sr3AgZn3", "space_group": "C2/m", "property": "plasma frequency and Fermi velocity", "method": {"name": "r²SCAN", "program": "The DFT code and BoltzTraP2 26.3.1", "known_error": "In our tests on 28 metals, its plasma frequencies missed the measured ones by 13% in the median and were mostly too high, most of all in the magnets Fe and FeSn, at 1.7 and 2.6 times the measured."}, "notes": ["BoltzTraP2 interpolated the bands from 2881 irreducible k-points. The sums over the Fermi surface are at 300 K, without spin–orbit coupling. The plasma frequency is Drude's, unscreened. All electrons are taken to have one mean free path λ, which isn't calculated. Correlations that make electrons heavier are left out."], "values": {"plasma_frequency_eV": 3.05, "rms_fermi_velocity_1e5_m_per_s": 3.67, "resistivity_times_mean_free_path_1e-16_ohm_m2": 22.0, "lowest_plasma_frequency_eV": 2.02, "highest_plasma_frequency_eV": 3.73, "resistivity_times_mean_free_path_along_best_axis_1e-16_ohm_m2": 15.3, "resistivity_times_mean_free_path_along_worst_axis_1e-16_ohm_m2": 46.4}, "structure": {"cell": {"a": 11.368, "b": 4.714, "c": 15.8, "beta": 110.34}, "sites": [["Sr", "4i", 0.0472, 0, 0.3892], ["Sr", "4i", 0.1069, 0, 0.9225], ["Sr", "4i", 0.2598, 0, 0.2342], ["Ag", "4i", 0.2482, 0, 0.6048], ["Zn", "4i", 0.3701, 0, 0.4579], ["Zn", "4i", 0.408, 0, 0.9224], ["Zn", "4i", 0.4407, 0, 0.7681]], "relaxed_in": "r²SCAN", "starting_structure": "a calculated one from the Alexandria database"}, "ground_state": {"method": "r²SCAN", "program": "dft", "energy_above_hull_meV_per_atom": 23, "magnetic_order": "none"}, "notes_on_the_results": {"notes": ["The plasma frequency is 3.73 eV along b, 3.16 at 10° from the normal to the ab plane and 2.02 at 10° from a, with a root mean square of 3.05. On their own k-mesh, these sums have 0.75 states per eV and atom at the Fermi level.", "The resistivity times λ is 15.3 × 10⁻¹⁶ Ω m² along b, 20.4 at 10° from the normal to the ab plane and 46.4 at 10° from a, with a harmonic mean of 22.0."]}, "run_times": {"this_property": ["r²SCAN single point with band energies, 10 runs (14 atoms, 144 k-points): from 19 s (bands at 64 k-points) to 1.9 min (bands at 1,441 k-points) on 16 vCPUs (AMD EPYC), summing to 10 min.", "BoltzTraP2, band interpolation and Boltzmann transport, 5 runs (14 atoms, 9 bands): from 4 s (64 irreducible k-points) to 53 s (2,881 irreducible k-points) on 4 vCPUs (AMD EPYC), summing to 74 s.", "Together these used 2.8 vCPU-hours."]}}